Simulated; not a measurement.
{"formula": "CeRuSi3", "space_group": "I4mm", "property": "relaxed structure and formation energy", "method": {"name": "r²SCAN", "program": "dft", "known_error": "On alloys and other crystals with few anions or none in our tests, it missed measured formation enthalpies by 0.05 eV per atom and volumes by 1.5% on average."}, "notes": ["A learned potential took the relaxation's first steps, and DFT finished it. No distortion of lower symmetry was looked for, except any that an order of spins or orbitals brings, so the crystal may be unstable against one.", "The hull is built from a list of measured and predicted phases of these elements, in the same method. Most of those were relaxed by a learned potential and then loosely by DFT, which in a few left the potential's cell as it was.", "In our tests the cohesive energies of 22 transition metals missed by 0.4 eV per atom on average, and a compound carries its elements' errors in proportion.", "The states at the Fermi level are averaged over about 0.1 eV.", "A label such as Si1 counts that element's sites, in the structure's order.", "The formation energy is relative to fcc Ce, hcp Ru and diamond Si.", "Our list of phases has no other structure of this formula, so none was compared.", "r²SCAN leaves the 4f electron of trivalent Ce at the Fermi level, which can make an insulator a metal. A partly filled 4f shell has several states in r²SCAN, and a calculation can end in one that is up to 0.1 eV per atom above the lowest.", "r²SCAN can give a metal moments that are too large, or that the real one lacks, and can choose the wrong order.", "The moment on Ce is the spin alone, without the orbital moment, which opposes the spin and is usually larger."], "caution": "Some of these results are doubtful; see the notes after them.", "values": {"formation_energy_eV_per_atom": -0.734, "energy_above_hull_meV_per_atom": 0, "cohesive_energy_eV_per_atom": 5.59, "band_gap_eV": 0.0, "states_at_fermi_level_per_eV_per_atom": 0.75, "unenhanced_sommerfeld_coefficient_mJ_per_K2_per_mol_of_atoms": 1.78, "density_g_per_cm3": 6.18, "volume_Å3_per_atom": 17.49, "magnetic_order": "antiferromagnetic", "kind_of_order_is_decided_in_this_method": false, "net_moment_μB_per_formula_unit": 0.0, "dimensions_of_bonding": 3, "is_polar": true, "nearest_neighbours_Å": {"Ru–Si": 2.34, "Ce–Si": 3.06}, "neighbours": {"Ce": "12 Si (4 at 3.06, 4 at 3.12 and 4 at 3.39 Å) and 5 Ru (4 at 3.37 and 1 at 3.38 Å)", "Ru": "5 Si (1 at 2.34 and 4 at 2.35 Å) and 5 Ce (4 at 3.37 and 1 at 3.38 Å)", "Si1": "1 Ru at 2.34 Å, 4 Si at 2.62 Å and 4 Ce at 3.06 Å", "Si2": "2 Ru at 2.35 Å (126° apart), 2 Si at 2.62 Å and 4 Ce (2 at 3.12 and 2 at 3.39 Å) [4 more Si at 2.96 Å]"}, "lowest_mixture_of_other_formulas": [{"formula": "Ce2Ru3Si5", "space_group": "P4/mnc", "share_of_atoms": 0.4, "formation_energy_eV_per_atom": -0.873, "structure_is_by_analogy": true}, {"formula": "CeSi2", "space_group": "I4_1/amd", "share_of_atoms": 0.36, "formation_energy_eV_per_atom": -0.676, "structure_is_from": "the Materials Project"}, {"formula": "RuSi2", "space_group": "Cmce", "share_of_atoms": 0.24, "formation_energy_eV_per_atom": -0.566, "structure_is_from": "the Materials Project"}], "energy_above_that_mixture_meV_per_atom": -6}, "measured": ["Measurements find no magnetic order (quoted by Smidman et al., arXiv:1309.7840, 2013).", "The measured Sommerfeld coefficient is 62.5 mJ/K² per mole of formula units, at low temperatures, from the heat capacity, on a polycrystal (Smidman et al., arXiv:1502.01231, 2015).", "Measured: Sommerfeld coefficient 12.5 mJ/(K² mol of atoms) (at low temperatures, from the heat capacity, on a polycrystal)."], "structure": {"cell": {"a": 4.193, "c": 9.95}, "sites": [["Ce", "2a", 0, 0, 0], ["Ru", "2a", 0, 0, 0.34], ["Si", "2a", 0, 0, 0.5752], ["Si", "4b", 0, 0.5, 0.2328]], "relaxed_in": "r²SCAN", "before_relaxation": {"source": "a calculated one from the Materials Project", "space_group": "I4mm", "cell": {"a": 4.198, "c": 9.932}, "sites": [["Ce", "2a", 0, 0, 0], ["Ru", "2a", 0, 0, 0.341], ["Si", "2a", 0, 0, 0.5768], ["Si", "4b", 0, 0.5, 0.2335]]}}, "notes_on_the_results": {"notes": ["The relaxed crystal is itself among the listed phases, one from the Materials Project, and the Materials Project or the COD lists a sample in its space group.", "The magnetic order is undecided, since the lowest states are too close to rank with confidence."]}, "run_times": {"relaxation_and_ground_state": ["r²SCAN single point, 8 runs: from 11 s (5 atoms, 512 k-points, light settings) to 3.8 min (5 atoms, 972 k-points, spin-polarised) on 4 vCPUs (AMD EPYC), summing to 13 min.", "r²SCAN single point, 4 runs (spin-polarised): from 29 s (10 atoms, 256 k-points, light settings) to 4.5 min (20 atoms, 288 k-points) on 16 vCPUs (AMD EPYC), summing to 9.4 min.", "r²SCAN relaxation (5 atoms, 512 k-points, spin-polarised, 6 steps): 2.4 min on 4 vCPUs (AMD EPYC).", "r²SCAN relaxation, 2 runs (spin-polarised): 2.1 min (10 atoms, 240 k-points, 4 steps) and 7.7 min (20 atoms, 144 k-points, 5 steps) on 16 vCPUs (AMD EPYC).", "r²SCAN single point with band energies (20 atoms, 288 k-points, bands at 122 k-points, spin-polarised): 4.8 min on 16 vCPUs (AMD EPYC).", "Together these used 7.5 vCPU-hours."]}}